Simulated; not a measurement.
{"formula": "Mg2Co3Ga", "space_group": "P6_3/mmc", "property": "relaxed structure and formation energy", "method": {"name": "r²SCAN", "program": "dft", "known_error": "On magnetic metals in our tests, it missed measured formation enthalpies by 0.08 eV per atom and volumes by 2% on average. Its competing phases and elements may have used any of our builds. Put on one zero, their energies agreed within 0.13 meV per atom in nine of ten, but about one magnetic run in fifty ended in another state."}, "notes": ["A learned potential took the relaxation's first steps, and DFT finished it. No distortion of lower symmetry was looked for, except any that an order of spins or orbitals brings, so the crystal may be unstable against one.", "The hull is built from a list of measured and predicted phases of these elements, in the same method. Most of those were relaxed by a learned potential and then loosely by DFT, which in a few left the potential's cell as it was.", "In our tests the cohesive energies of 22 transition metals missed by 0.4 eV per atom on average, and a compound carries its elements' errors in proportion.", "The states at the Fermi level are averaged over about 0.1 eV.", "The formation energy is relative to hcp Mg, ferromagnetic fcc Co (lower in r²SCAN than its usual form) and α-Ga.", "r²SCAN puts the magnetic metals Cr, Fe and Co too low in energy beside many of their compounds, so one that has been made can seem unstable, most of all where that element is among its competing phases. In our tests, the formation energies of CoSb, Co₂P, Zr₂Co, HfCo₂, FeGe, FeSi and Cr₃Si lay about 0.1 to 0.2 eV per atom above measured ones, but those of Pt's alloys with Cr or Fe (CrPt₃, FePt, FePt₃ and Fe₃Pt) lay about as far below.", "r²SCAN can give a metal moments that are too large, or that the real one lacks, and can choose the wrong order."], "structure": {"cell": {"a": 4.895, "c": 8.021}, "sites": [["Mg", "4f", "1/3", "2/3", 0.0679], ["Co", "6h", 0.8296, 0.6592, 0.25], ["Ga", "2a", 0, 0, 0]], "relaxed_in": "r²SCAN", "before_relaxation": {"source": "a calculated one from the Open Quantum Materials Database", "space_group": "P6_3/mmc", "cell": {"a": 4.93, "c": 7.913}, "sites": [["Mg", "4f", "1/3", "2/3", 0.0681], ["Co", "6h", 0.8267, 0.6534, 0.25], ["Ga", "2a", 0, 0, 0]]}}, "values": {"formation_energy_eV_per_atom": -0.131, "energy_above_hull_meV_per_atom": 9, "cohesive_energy_eV_per_atom": 3.54, "band_gap_eV": 0.0, "states_at_fermi_level_per_eV_per_atom": 0.32, "unenhanced_sommerfeld_coefficient_mJ_per_K2_per_mol_of_atoms": 0.76, "density_g_per_cm3": 5.89, "volume_Å3_per_atom": 13.87, "magnetic_order": "ferromagnetic", "kind_of_order_is_decided_in_this_method": true, "net_moment_μB_per_formula_unit": 4.24, "dimensions_of_bonding": 3, "is_polar": false, "nearest_neighbours_Å": {"Co–Co": 2.39, "Co–Ga": 2.47, "Mg–Co": 2.85}, "neighbours": {"Mg": "9 Co (6 at 2.85 and 3 at 2.90 Å), 3 Ga at 2.88 Å and 4 Mg (1 at 2.92 and 3 at 3.03 Å)", "Co": "4 Co (2 at 2.39 and 2 at 2.50 Å), 2 Ga at 2.47 Å and 6 Mg (4 at 2.85 and 2 at 2.90 Å) [icosahedron]", "Ga": "6 Co at 2.47 Å and 6 Mg at 2.88 Å [icosahedron]"}, "lowest_mixture_of_other_formulas": [{"formula": "Mg3Co4Ga2", "space_group": "C2/m", "share_of_atoms": 0.75, "formation_energy_eV_per_atom": -0.159, "structure_is_from": "our own calculations"}, {"formula": "Co", "share_of_atoms": 0.167}, {"formula": "Mg", "share_of_atoms": 0.083}], "energy_above_that_mixture_meV_per_atom": -12}, "notes_on_the_results": {"notes": ["The crystal lies 9 meV per atom above another structure of this formula, one from our own calculations in space group R-3m. That structure has a formation energy of −0.141 eV per atom and 13.9 Å³ per atom, and is listed with 6 atoms in its primitive cell. On its own mesh of k-points, that structure's gap is zero in r²SCAN.", "The relaxed crystal is itself among the listed phases, one from OQMD."]}, "run_times": {"relaxation_and_ground_state": ["The learned potential PET-OMat, first guess at the structure, which DFT may not use (12 atoms): 10 s on 4 vCPUs (AMD EPYC).", "r²SCAN single point, 5 runs (12 atoms): from 8 s (75 k-points, spin-polarised) to 19 s (320 k-points, spin-polarised, light settings) on 4 vCPUs (AMD EPYC), summing to 66 s.", "r²SCAN single point, 9 runs (spin-polarised): from 10 s (12 atoms, 320 k-points, light settings) to 52 s (24 atoms, 160 k-points, light settings) on 16 vCPUs, summing to 3.1 min.", "r²SCAN relaxation, 3 runs (spin-polarised): from 11 s (12 atoms, 320 k-points, 6 steps) to 45 s (12 atoms, 320 k-points, 7 steps) on 16 vCPUs (AMD EPYC), summing to 90 s.", "r²SCAN single point with band energies (12 atoms, 600 k-points, bands at 128 k-points, spin-polarised): 17 s on 16 vCPUs (AMD EPYC).", "Together these used 83 vCPU-minutes."]}}